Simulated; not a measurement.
{"formula": "K2MgBeP2", "space_group": "Ibam", "property": "band gap", "method": {"name": "HSE06, without phonons or spin–orbit coupling, but for the values that name the coupling", "program": "dft", "known_error": "In our tests on 150 semiconductors to which it gave 1 to 4 eV, HSE06 missed the measured gap by 0.3 eV on average, and was up to about 1 eV too narrow in ionic ones."}, "notes": ["Coordinates of k are in the reciprocal axes of the conventional cell."], "values": {"band_gap_eV": 2.4, "gap_type": "indirect", "valence_top_at": "zone-boundary point k = (0, 1, 0)", "conduction_bottom_at": "Γ", "least_direct_gap_eV": 2.44, "least_direct_gap_at": "Γ", "band_gap_with_spin_orbit_eV": 2.39}, "structure": {"cell": {"a": 5.93, "b": 14.854, "c": 5.943}, "sites": [["K", "8j", 0.2497, 0.1773, 0], ["Mg", "4a", 0, 0, 0.25], ["Be", "4b", 0.5, 0, 0.25], ["P", "8j", 0.2194, 0.4143, 0]], "relaxed_in": "r²SCAN+rVV10", "starting_structure": "a calculated one from the Alexandria database"}, "ground_state": {"method": "r²SCAN+rVV10", "program": "dft", "energy_above_hull_meV_per_atom": 78, "band_gap_eV": 2.01, "magnetic_order": "none"}, "notes_on_the_results": {"notes": ["The gap with spin–orbit coupling is HSE06's, less the 0.01 eV that the coupling takes from the gap in r²SCAN on this structure."]}, "run_times": {"this_property": ["HSE06 single point with band energies (12 atoms, 32 k-points, bands at 6 k-points): 15 s on 16 vCPUs (Intel Xeon).", "r²SCAN single point, 2 runs (12 atoms): 8 s (32 k-points) and 10 s (147 k-points) on 4 vCPUs (Intel Xeon).", "r²SCAN single point with band energies, 4 runs (12 atoms, 32 k-points): from 5 s (bands at 7 k-points) to 14 s (bands at 61 k-points) on 4 vCPUs (Intel Xeon), summing to 33 s.", "r²SCAN+SOC single point with band energies (12 atoms, 32 k-points, with a search for the band edges over many further k-points): 44 s on 16 vCPUs (Intel Xeon).", "Together these used 19 vCPU-minutes.", "Of these, the runs added for a study of the band edges with spin–orbit coupling (methods run: r²SCAN, r²SCAN+SOC) used 15 vCPU-minutes.", "A calculation may also rest on runs that weren't added for it."]}}